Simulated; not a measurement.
{"formula": "U2RhSi3", "space_group": "P6/mmm", "property": "Bader charges", "method": {"name": "r²SCAN, with Bader's analysis of the density", "program": "our DFT code", "known_error": "In our tests on over 100 crystals, our DFT code's and VASP's mean charges of an element differed by 0.01 e in the median, and by about 0.3 e at most, in perchlorates, where our DFT code's match a calculation with all the electrons."}, "notes": ["Sites are numbered by element in the order of the structure's list, and are given only where an element's atoms differ by 0.05 e or more.", "A Bader charge is not an oxidation state: in a salt it's usually smaller, and in an alloy it also counts how the atoms share the space.", "Our own script averages the atoms' charges, and gives any maximum of the density on a bond between two like atoms of a non-metal or metalloid to those atoms.", "Electrons between the atoms, as in an electride, count as an atom's unless the density has a maximum there.", "The values leave out spin–orbit coupling.", "The remaining notes are on the crystal's structure and ground state.", "A partly filled 5f shell has several states in r²SCAN, and a calculation can end in one that is up to 0.1 eV per atom above the lowest, with another gap and another ranking of the magnetic orders. In our tests, r²SCAN's volumes for metals with moments on uranium ran from 4% too small to 7% too large.", "DFT can miss strong correlation in the 5f bands of uranium, so the real states at the Fermi level may be quite different.", "r²SCAN can give a metal moments that are too large, or that the real one lacks, and can choose the wrong order."], "caution": "The crystal's structure or ground state is in some doubt; see the notes after the results.", "values": {"mean_charges_e": {"U": 1.53, "Rh": -1.35, "Si": -0.57}, "charges_of_unlike_sites_e": {"U1": 1.4, "U2": 1.57}, "mean_basin_volumes_Å3": {"U": 21.0, "Rh": 21.1, "Si": 17.7}}, "structure": {"cell": {"a": 8.132, "c": 4.059}, "sites": [["U", "1a", 0, 0, 0], ["U", "3f", 0.5, 0, 0], ["Rh", "2d", "1/3", "2/3", 0.5], ["Si", "6m", 0.1652, 0.3304, 0.5]], "relaxed_in": "r²SCAN", "starting_structure": "a calculated one from the Open Quantum Materials Database"}, "ground_state": {"method": "r²SCAN", "program": "our DFT code", "energy_above_hull_meV_per_atom": 0, "magnetic_order": "antiferromagnetic"}, "notes_on_the_results": {"notes": ["The remaining notes are on the crystal's structure and ground state.", "The ground state's moments on uranium are the spins alone, without the orbital moments that spin–orbit coupling brings. The real moments on uranium, and their order, may be quite different, and in many such metals they vanish.", "In its magnetic order, a distortion shifts atoms by up to 0.02 Å, which is averaged out in the structure that is given."]}, "run_times": {"this_property": ["Our DFT code, r²SCAN single point with Bader charges (24 atoms, 192 k-points, spin-polarised): 2.6 min on 16 vCPUs (AMD EPYC)."]}}